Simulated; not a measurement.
{"what": "the Si 2p and N 1s XPS lines at a defect", "defect": "a vacancy of N", "place": "3.6 Å into the amorphous Si₃N₄ from interface 2, Si(111) under Si₃N₄", "stack": "Si₃N₄ on Si(111)", "series": ["XPS lines: the N vacancy in a stack of Si₃N₄ on Si(111), by its depth at interface 2, Si(111) under Si₃N₄"], "model": "The clean cell has 280 atoms and is 11.5 × 13.3 Å in the plane. It repeats 15 Å of Si and 12 Å of amorphous Si₃N₄, with no vacuum. In the plane the Si has r²SCAN's lattice constant (a = 5.444 Å). The film is one small network of about 2.8 g/cm³, which stands in for the glass. 15% of its atoms are H, which its band edges and permittivity leave out. The channel's atoms with one, two and three bonds to N number 11, 0 and 0 at interface 1, and 11, 0 and 0 at interface 2. The cell has one twofold N atom and one fourfold N atom. The cell is one of 48 networks that were annealed by switching bonds under a model of springs, with 25 H atoms on chosen sorts of site. The learned potential PET-MAD relaxed the lowest, and r²SCAN chose among eight for a low energy, a clean gap, a small field in the channel and a usual density. The cell was aged until 47 anneals and pushes with PET-MAD proposed nothing that r²SCAN put 0.01 eV lower. r²SCAN then relaxed its atoms and its period. A real interface has many local structures, and this is only one.", "method": "XPS binding energies by ΔSCF in VASP 6.6.1, with plane waves to 420 eV and PAW potentials, in the screened hybrid HSE06, the meta-GGA r²SCAN and the GGA PBEsol, each self-consistent. A binding energy is the total energy with one core electron taken from one atom, less the ground state's, with the atoms held. The valence electrons relax about the hole. The hole is spherical and has no spin, and the other core electrons are frozen, so there are no multiplets, spin–orbit splittings, satellites or widths. The structures were relaxed beforehand in our DFT code's HSE06. The runs have the one k-point (¼, ¼, ¼). The electron leaves the cell, and the hole's periodic images are removed by this study's own solution of Komsa and Pasquarello's model, with the layers' calculated optical permittivities. That leaves a lone hole at its nearest interface, with the thick layer on each side going on for ever, and with any layer of under 8.5 Å between them as it is. No layer has free carriers. The defect has the lowest form that a search found near its site, from starts that were built by rule or proposed by learned potentials. It's named as it was built, and its bonds show what it became. Only a few of the added and near atoms have a hole. Most near ones were picked for a bond to an added atom or for the largest change of their potential in our DFT code, so they aren't typical. Each charge has the spin that a search for lower electronic states found in our DFT code, and keeps it with the hole. Of the charges that stayed at the defect, those given are up to three that HSE06 has lowest as the Fermi level crosses the gap of Si, with the one at its top, and the neutral one of a bare O vacancy. None under −4 was tried, and those over +4 only for some impurities and added protons. The defect's own images are removed by that model too, with static permittivities, and its cell is lined up with the clean stack at the far atoms. The PAW files are H, N and Si_GW. VASP's warning from BRMIX comes once, as a charged cell's run starts from neutral atoms' densities, and is harmless there. Where mixing didn't settle, a run went on by direct minimisation, and any error from FEXCP is that first try's.", "known_errors": "Against measurements, this study's HSE06 values (r²SCAN's at metals) were off on average by 0.32 eV (28.4%) in 55 shifts of atoms at interfaces or defects (with the right sign in 50 of the 51 of 0.3 eV or more), 0.33 eV (12.1%) in 16 shifts between layers (with the right sign in 16 of the 16 of 0.3 eV or more) and 0.42 eV (42% of a typical shift of 1 eV) in 38 lines counted from another element's or from a metal's Fermi level. Our marks are 25% with nine right signs in ten for each of the first two groups, and 0.5 eV for the third. By those, the first misses. Without GeO₂'s values, whose miss led us to change Ge's PAW file, the first group was 0.29 eV (26.6%) off, and the first misses. 49 more measured values have no calculated one. A measured peak's assignment to a bonding is itself often inferred, and some were measured on another shell, as Ga's and Ge's 3d. Of the shifts in the first two groups, Si's 36 were 0.20 eV (10.8%) off. As a test of the frozen core, HSE06's shifts between gas molecules were set against all-electron ΔSCF in PySCF: Si 2p was, on average over 5 shifts, 0.26 eV (12%) too large; N 1s was, on average over 5 shifts, 0.07 eV (2%) off. In r²SCAN, a cell of twice the area moved six shifts in three clean stacks by up to 0.04 eV (4% of a shift of 1 eV), and a 4 × 4 mesh of k-points by up to 0.01. A shift between two layers includes this model's interface dipole. Its error can only be judged from the band offsets, which have the functional's own error too. In our DFT code's HSE06 its barrier for holes from Si into amorphous Si₃N₄, as a mean over its interfaces, is 0.50 eV (26%) under the median of 5 laboratories' measurements. Over this study's defects the size checks average 0.02, 0.03 and 0.07 eV at charges 0, ±1 and ±2 (about 9, 3 and 6% of the initial-state changes), though far-reaching forms have none. At ±3 and ±4, where few have one, the correction for the defect's images averages 0.4 eV (25%). No higher charge has one, so those are the least sure. ", "notes": ["With the defect in charge +1, Si197 lies 1.6 Å from its own site in the clean stack.", "The Fermi levels given are this cell's. With the changes of HSE06's energies in a cell of twice the area, another charge is the lowest over 25% of the gap."], "conventions": "A shift is positive where the binding energy is higher, and counts from a layer's mean line in the clean stack: Si 2p from that of the Si and N 1s from that of the amorphous Si₃N₄. A mean line is that of the layer's regular inner atoms, with their mean initial state and the mean screening of up to three of them. A shift's initial-state part is that of the core's Kohn–Sham level in the ground state, and its final-state part is the rest, which comes from how the hole is screened. Each binding energy is calculated as a difference from the same line in a gas, and put on an absolute scale by the measured Si 2p at 107.3 eV in SiH₄ (as given in Ozaki, arXiv:1607.05544, 2016) and N 1s at 405.56 eV in NH₃ (as given in Huang, J. Chem. Theory Comput., 20, 7990, 2024). A shift uses no measured value. The valence edge of Si is its bulk's, at the layer's middle in the clean stack, in each functional's own bands, and a crystal's includes spin–orbit coupling. Its distance from this cell's last filled level is our DFT code's, with r²SCAN's for PBEsol. A measurement from the Fermi level is higher by that level's height over the edge. An IAO charge is an atom's charge in our DFT code's intrinsic atomic orbitals, in HSE06, without the hole. Atoms keep their numbers in the clean stack. A depth counts from the plane that divides two layers, which an interface's own atoms can lie on either side of. Both interfaces are Si(111) under Si₃N₄. Added atoms follow the last. A change is an atom's binding energy with the defect, less its own in the clean stack. Places in Å count from the defect's centre, with z across the layers. A size check is what a cell of twice the area, relaxed again, would add to a line's initial-state part, going by the potential at that atom in our DFT code's HSE06. The values don't include it.", "mean_lines_of_the_clean_stack": [{"line": "Si 2p", "layer": "Si", "inner_atoms": 72, "of_which_a_hole_counts_in_the_mean": 1, "shift_eV": "the zero", "Si 2p binding energy from the valence edge of Si, eV": {"HSE06": 99.15, "r²SCAN": 99.3, "PBEsol": 99.62}, "standard_deviation_of_their_initial_state_shifts_in_PBEsol_eV": 0.1, "slope_of_the_layer's_initial_state_shifts_along_z_in_PBEsol_eV_per_nm": -0.07, "part of the line that is screening by the other layers, in the continuum model, eV": 0.02}, {"line": "Si 2p", "layer": "amorphous Si₃N₄", "inner_atoms": 27, "of_which_a_hole_counts_in_the_mean": 3, "shift_eV": {"HSE06": 2.56, "r²SCAN": 2.65, "PBEsol": 2.35}, "Si 2p binding energy from the valence edge of Si, eV": {"HSE06": 101.71, "r²SCAN": 101.95, "PBEsol": 101.97}, "standard_deviation_of_their_initial_state_shifts_in_PBEsol_eV": 0.29, "slope_of_the_layer's_initial_state_shifts_along_z_in_PBEsol_eV_per_nm": -0.1, "part of the line that is screening by the other layers, in the continuum model, eV": -0.08}, {"line": "N 1s", "layer": "amorphous Si₃N₄", "inner_atoms": 39, "of_which_a_hole_counts_in_the_mean": 3, "shift_eV": "the zero", "N 1s binding energy from the valence edge of Si, eV": {"HSE06": 397.21, "r²SCAN": 397.45, "PBEsol": 397.74}, "standard_deviation_of_their_initial_state_shifts_in_PBEsol_eV": 0.43, "slope_of_the_layer's_initial_state_shifts_along_z_in_PBEsol_eV_per_nm": -0.1, "part of the line that is screening by the other layers, in the continuum model, eV": -0.09}], "the_same_atoms_in_the_clean_stack": [{"atom": "Si197", "place": "4.1 Å into the amorphous Si₃N₄ from interface 2", "bonds_angstrom": {"N263": 1.748, "N145": 1.751, "N229": 1.77, "N230": 1.79}, "iao_charge": 1.48, "Si 2p shift, eV": {"HSE06": 2.9, "r²SCAN": 2.96, "PBEsol": 2.63}, "parts_of_PBEsol's_shift_eV": {"initial_state": 1.41, "final_state": 1.22}}, {"atom": "N239", "place": "4.6 Å into the amorphous Si₃N₄ from interface 2", "bonds_angstrom": {"Si190": 1.696, "Si181": 1.761, "Si191": 1.859}, "bond_angles_degrees": [100, 102, 126], "iao_charge": -1.09, "N 1s shift, eV": {"HSE06": -0.05, "r²SCAN": -0.1, "PBEsol": -0.08}, "parts_of_PBEsol's_shift_eV": {"initial_state": 0.22, "final_state": -0.3}}, {"atom": "N145", "place": "5.7 Å into the amorphous Si₃N₄ from interface 1", "bonds_angstrom": {"H146": 1.016, "Si197": 1.751, "Si199": 1.779}, "bond_angles_degrees": [109, 113, 137], "iao_charge": -1.01, "N 1s shift, eV": {"HSE06": 0.66, "r²SCAN": 0.68, "PBEsol": 0.59}, "parts_of_PBEsol's_shift_eV": {"initial_state": 0.47, "final_state": 0.12}}], "with_the_defect": [{"charge": "+1", "net_spin_moment_mu_B": 0, "Fermi levels at which our DFT code's HSE06 has it lowest of the charges that stayed at the defect, in eV over the valence edge of Si where that layer comes nearest, in a gap of 1.13 eV": [0.0, 1.13], "place": "3.6 Å into the amorphous Si₃N₄ from interface 2", "new_bonds_angstrom": {"Si184–Si218": 2.54, "Si184–N229": 1.92, "Si191–N280": 1.87, "Si197–N239": 1.76, "Si197–N266": 1.75}, "broken_bonds_angstrom": {"Si191–N239": 3.01, "Si197–N229": 3.02, "Si199–N266": 3.09}, "atoms_with_a_hole": [{"atom": "Si197", "which": "3.2 Å from the defect's centre", "place": "4.7 Å into the amorphous Si₃N₄ from interface 2", "bonds_angstrom": {"N230": 1.71, "N266": 1.747, "N239": 1.763, "N145": 1.764}, "iao_charge": 1.48, "Si 2p shift, eV": {"HSE06": 3.44, "r²SCAN": 3.51, "PBEsol": 3.16}, "parts_of_PBEsol's_shift_eV": {"initial_state": 1.85, "final_state": 1.31}, "change_eV": {"HSE06": 0.54, "r²SCAN": 0.55, "PBEsol": 0.53}, "parts_of_PBEsol's_change_eV": {"initial_state": 0.44, "final_state": 0.09}, "size_check_eV": -0.01}, {"atom": "N239", "which": "3.9 Å from the defect's centre", "place": "4.3 Å into the amorphous Si₃N₄ from interface 2", "bonds_angstrom": {"Si190": 1.705, "Si181": 1.717, "Si197": 1.763}, "bond_angles_degrees": [108, 112, 120], "iao_charge": -1.11, "N 1s shift, eV": {"HSE06": 0.8, "r²SCAN": 0.77, "PBEsol": 0.73}, "parts_of_PBEsol's_shift_eV": {"initial_state": 0.8, "final_state": -0.07}, "change_eV": {"HSE06": 0.86, "r²SCAN": 0.87, "PBEsol": 0.81}, "parts_of_PBEsol's_change_eV": {"initial_state": 0.57, "final_state": 0.24}, "size_check_eV": 0.04}, {"atom": "N145", "which": "2.9 Å from the defect's centre", "place": "5.6 Å into the amorphous Si₃N₄ from interface 1", "bonds_angstrom": {"H146": 1.021, "Si199": 1.707, "Si197": 1.764}, "bond_angles_degrees": [111, 112, 123], "iao_charge": -1.0, "N 1s shift, eV": {"HSE06": 1.75, "r²SCAN": 1.71, "PBEsol": 1.56}, "parts_of_PBEsol's_shift_eV": {"initial_state": 1.44, "final_state": 0.12}, "change_eV": {"HSE06": 1.09, "r²SCAN": 1.04, "PBEsol": 0.97}, "parts_of_PBEsol's_change_eV": {"initial_state": 0.97, "final_state": 0.0}, "size_check_eV": -0.05}], "near_atoms_angstrom": {"Si184": [0.28, 0.81, 0.84], "Si218": [0.22, -0.92, -1.02], "N229": [-1.56, 1.27, 0.53], "N223": [1.82, -0.66, -1.55], "N261": [0.25, -2.56, -0.38], "N270": [-0.33, 0.52, 2.54], "N273": [2.35, 0.29, 1.13], "N230": [1.0, 2.48, 0.35], "N145": [0.15, 1.67, -2.31], "N221": [-1.02, -1.55, -2.28], "Si188": [2.93, -0.52, -0.21], "H146": [-0.82, 1.47, -2.54], "Si216": [-1.92, 1.23, 2.21], "Si197": [0.3, 2.97, -1.13], "H156": [-0.51, -2.34, 2.19], "Si182": [-1.12, -3.04, -1.36], "Si181": [-1.99, 2.9, 0.63], "N239": [-1.3, 3.63, -0.76]}, "PBEsol's initial-state changes of the near atoms' lines, with no hole, eV": {"Si184 2p": 0.39, "Si218 2p": 0.36, "N229 1s": -0.01, "N223 1s": 0.3, "N261 1s": 0.32, "N270 1s": -0.01, "N273 1s": -0.56, "N230 1s": 0.41, "N145 1s": 0.97, "N221 1s": 0.33, "Si188 2p": -0.14, "Si216 2p": -0.15, "Si197 2p": 0.44, "Si182 2p": 0.19, "Si181 2p": 0.48}}], "agreement_of_the_functionals_on_the_changes": {"margin": 0.1, "all methods": {"on_each_atom's_sign": {"agree": 3, "disagree": 0}, "on_each_pair's_order": {"agree": 3, "disagree": 0}}, "r²SCAN against HSE06": {"on_each_atom's_sign": {"agree": 3, "disagree": 0}, "on_each_pair's_order": {"agree": 3, "disagree": 0}, "mean_difference": -0.01, "mean_absolute_difference_as_percent_of_the_mean_size": 2.8, "mean_absolute_difference_in_changes_between_atoms_as_percent_of_their_mean_size": 10.9}, "PBEsol against HSE06": {"on_each_atom's_sign": {"agree": 3, "disagree": 0}, "on_each_pair's_order": {"agree": 3, "disagree": 0}, "mean_difference": -0.06, "mean_absolute_difference_as_percent_of_the_mean_size": 7.2, "mean_absolute_difference_in_changes_between_atoms_as_percent_of_their_mean_size": 20.0}}, "median minutes for one hole on 32 CPUs, with each functional starting from the last one's orbitals": {"PBEsol": 3.5, "r²SCAN": 4.6, "HSE06": 21.2}, "run_times": ["single points of the ground state in VASP, in PBEsol, then r²SCAN, then HSE06, 2 runs (279 to 280 atoms): 1,930 to 2,130 s each on 32 vCPUs (AMD EPYC, Intel Xeon).", "single points with a core hole in VASP, in PBEsol, then r²SCAN, then HSE06, 13 runs (279 to 280 atoms): 1,129 to 2,371 s each on 32 vCPUs (AMD EPYC, Intel Xeon)."]}